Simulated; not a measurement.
{"formula": "Sr3Pd7Pt2", "space_group": "R-3m", "property": "electric field gradients and quadrupole couplings", "method": {"name": "r²SCAN", "program": "our DFT code", "known_error": "These runs use's own PAW data, which differ from the ground state's."}, "notes": ["The gradients are for atoms at rest. Vzz is the tensor's principal value of largest size. A coupling is the size of eQVzz/h, for the isotope's tabulated quadrupole moment Q (Stone, IAEA, INDC(NDS)-0833, 2021). A site's number counts its element's sites in the structure's order.", "Spin–orbit coupling is left out, which can move the gradients at and beside Pt. In our tests it moved some heavy elements' by next to nothing, and Bi's in Bi₂Se₃ by over half.", "We haven't compared a gradient at Pt with measurement, so the known error doesn't cover it."], "caution": "Some of these results are doubtful; see the notes after them.", "structure": {"cell": {"a": 5.508, "c": 26.584}, "sites": [["Sr", "3a", 0, 0, 0], ["Sr", "6c", 0, 0, 0.1394], ["Pd", "3b", 0, 0, 0.5], ["Pd", "18h", 0.1658, 0.8342, 0.2513], ["Pt", "6c", 0, 0, 0.3327]], "relaxed_in": "r²SCAN", "starting_structure": "a calculated one from the Open Quantum Materials Database"}, "values": {"sites": {"Sr1": {"Vzz_1e21_V_per_m2": 9.49, "asymmetry": 0.0, "isotope": "87Sr", "quadrupole_coupling_size_MHz": 70.0, "highest_NQR_line_MHz": 11.7}, "Sr2": {"Vzz_1e21_V_per_m2": 1.09, "asymmetry": 0.0, "isotope": "87Sr", "quadrupole_coupling_size_MHz": 8.04, "highest_NQR_line_MHz": 1.34}, "Pd1": {"Vzz_1e21_V_per_m2": -9.3, "asymmetry": 0.0, "isotope": "105Pd", "quadrupole_coupling_size_MHz": 148, "highest_NQR_line_MHz": 44.5}, "Pd2": {"Vzz_1e21_V_per_m2": -6.33, "asymmetry": 0.19, "isotope": "105Pd", "quadrupole_coupling_size_MHz": 101, "highest_NQR_line_MHz": 30.1}, "Pt": {"Vzz_1e21_V_per_m2": -6.74, "asymmetry": 0.0, "Vzz_axis": "along c"}}}, "ground_state": {"method": "r²SCAN", "program": "our DFT code", "energy_above_hull_meV_per_atom": 69, "magnetic_order": "none"}, "notes_on_the_results": {"notes": ["By Löwdin's projections in our DFT code, Pt's d orbitals hold 9.09 electrons, and dxy + dx²−y² − (dxz + dyz)/2 − dz² is +0.24, with z along the axis of Vzz. These counts move charge from anions to cations, so they compare only between sites with like neighbours, and to about 0.03 electron. A positive imbalance makes Vzz more positive, but uneven p orbitals, which aren't counted, often outweigh it.", "The gradient at Pd1, Pd2 and Pt is what is left of large parts that cancel. In our repeats of gradients over 0.3 × 10²¹ V/m² that passed our other checks, our DFT code's and VASP's sizes differed by over a quarter at 3 of 36 sites of Pd.", "At Sr1, Sr2, Pd1 and Pd2, a coarser mesh of k-points may change the gradient by up to a quarter, or by 0.04 × 10²¹ V/m² where it is small."]}, "run_times": {"this_property": ["Our DFT code, r²SCAN single point with electric field gradients (12 atoms, 864 k-points): 69 s on 4 vCPUs (Intel Xeon).", "Our DFT code, r²SCAN single point with electric field gradients on a coarser k-mesh as a check (12 atoms, 500 k-points): 33 s on 4 vCPUs (Intel Xeon).", "Our DFT code, r²SCAN single point (12 atoms, 500 k-points): 71 s on 4 vCPUs (Intel Xeon).", "Together these used 12 vCPU-minutes."]}}